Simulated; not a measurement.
{"property": "binding of a point defect to a dislocation", "host": "AlSb", "host_structure": "zinc-blende", "dislocation": "90° Shockley partial", "burgers_vector": "1/6⟨112⟩, 2.52 Å long", "line": "⟨110⟩", "glide_plane": "{111}", "core": "Sb core", "form": "glide set, with the double-period reconstruction", "defect": "As in place of Sb", "series": ["Substitutes for Sb, and its vacancy, at the 90° Shockley partial (Sb core; double period) in AlSb, by defect", "As in place of Sb at the dislocations of AlSb, by dislocation"], "definition": "The defect's energy in the perfect crystal less that at its best place found at the core, each over the same cell without it, so that a positive value means attraction. The defect is defined by the atoms added and removed, and may take any shape. The main value has the Fermi level 40% of the way up each method's own gap, which is about as near to the middle as the clean cores stay neutral in both r²SCAN and HSE06, and on each side the charge that HSE06 makes stable there, among those found. The cores' own bands keep their filling.", "cell": "A periodic cell of 576 atoms, 17.5 Å long along the line, has two straight dislocations of opposite sign, joined by a ribbon of intrinsic stacking fault. Each lies 21 Å from the nearest other, and the cell was strained to cancel its mean stress, except along the line. The two cores are chemically unlike, and can carry opposite charges, which shifts each one's electrostatic potential. One dislocation takes the defect.", "method": "Plane-wave PAW DFT in our DFT code, at 0 K, with no vibrations or spin–orbit coupling. Every run has a cutoff of 330 eV (the middle of its fade, and below the program's default for many elements), with our DFT code's larger frozen core for Sb, and Gaussian smearing of 0.01 eV. r²SCAN relaxed the structures, at its own lattice. The values in HSE06 and a dielectric-dependent r²SCAN hybrid (9.7% exact exchange, which is 1/ε∞ in r²SCAN) are single points on those. Each supercell's energy follows our DFT code's search for lower electronic states, magnetic ones included. The reference is a perfect supercell of 576 atoms with the same length along the line. Forces are under 0.02 eV/Å, at the k-point (¼, ¼, ¼). Charged cells have Kumagai and Oba's correction, with r²SCAN's static permittivity (a mean of 11.6), and the two cells are aligned by the potential at the atoms farthest from the cores. A charge counts only where our own test finds its carriers bound to the defect, and not spread through the cell or along a core. A carrier that only a hybrid's own relaxation would trap is missed.", "search": "At the core the learned potential PET-MAD made 64 relaxations, from unlike sites and from random leaps. At each charge of the main search another learned potential relaxed 44 starts. DFT relaxed 44 structures: the lowest of those and some sites picked for their strain or bonding, and at other charges its own lowest and some with a bond opened, and some in or beside the form in which the clean core traps a pair of carriers. The perfect crystal was searched likewise, with 3 in DFT.", "known_errors": "This kind of calculation missed its small check against measurements. In Si, r²SCAN binds neutral O 44% and neutral B 90% more strongly than measured, and neutral Au 53% more weakly, though measurements average over sites. A weaker check of sites, mostly against images of nitride alloys, passed with 9 of 10: in eight cases in GaN, AlN and diamond (four from one experiment) r²SCAN puts the solute on the observed side of the core, as its size alone would, and in GaN it picks the dislocation that gathers more Al, but not the one that gathers more Mg. Binding energies in other hosts, and the charge levels, are unchecked. In 15 repeats, a cell with 1.8 times the atoms changed r²SCAN's binding by 0.025 eV (3%) on average, and by up to 0.08 eV (20%) for a charged dopant in GaAs. In 5, a longer line changed it by 0.016 eV (1%) on average. In 29 random cases, two searches from different seeds, one twice as wide and neither with exchanges of atoms, gave main values within 0.05 eV in 25. For a vacancy and an interstitial in SiC they differed by 0.6 and 0.7 eV (19 and 66%). In 6 cases the energy at some charge differed by over 0.1 eV, so the other charges and the levels are less sure. On 67 bindings in 14 semiconductors, r²SCAN in VASP differed by 0.024 eV (2%) on average, and at most by 0.18 eV (43%), for Cu in InP. That leaves out five in which VASP ended in another spin state, and those in which it gave no value. In 58 tests of r²SCAN, PBEsol and RPBE on small cells, these settings gave forces within 0.5% of those at 600 eV with the default cores.", "charge": {"at_the_core": 0, "in_the_perfect_crystal": 0}, "binding_energy_eV": {"r²SCAN": 0.29, "HSE06": 0.29, "dielectric-dependent r²SCAN hybrid": 0.3}, "agreement": "All find attraction. They span 0.01 eV, or 3% of their mean size.", "by_charge": {"+2": {"r²SCAN at the core": "leaves holes in a band", "r²SCAN in the perfect crystal": "leaves holes in a band"}, "0": {"r²SCAN at the core": "4 Al at 2.45–2.49 Å, 0.0 μB", "r²SCAN in the perfect crystal": "4 Al at 2.52 Å, 0.0 μB", "binding_eV": {"r²SCAN": 0.29, "HSE06": 0.29}}, "−1": {"r²SCAN at the core": "4 Al at 2.45–2.49 Å, 1.0 μB, but not stable while the clean core is neutral, so the core itself may hold these carriers", "r²SCAN in the perfect crystal": "not calculated"}, "−2": {"r²SCAN at the core": "4 Al at 2.45–2.51 Å, 0.0 μB, but not stable while the clean core is neutral, so the core itself may hold these carriers", "r²SCAN in the perfect crystal": "leaves electrons in a band"}, "−3": {"r²SCAN at the core": "4 Al at 2.46–2.51 Å, 1.0 μB, but not stable while the clean core is neutral, so the core itself may hold these carriers", "r²SCAN in the perfect crystal": "not calculated"}}, "charge_levels": {"about": "Transitions between the charges that count, in eV above the perfect crystal's valence edge, so with no shallow, hydrogen-like ones. HSE06 has only the charges that r²SCAN makes stable, or nearly so, in or near its gap, at the core or in the crystal. The core's are given only within the window in which the clean core stays neutral, as judged by the clean array's bands and by opening a bond to trap two carriers. Here it's narrowed by a deeper trap, which separate runs found by relaxing a guest's charged form without the guest.", "r²SCAN": {"crystal's_gap": 1.52, "in_the_perfect_crystal": "none found", "window": [0.31, 0.63], "at_the_core": "none found", "binding_eV_with_the_Fermi_level_at_the_window's_ends": [0.29, 0.3]}, "HSE06": {"crystal's_gap": 1.79, "in_the_perfect_crystal": "none found", "window": [0.31, 0.85], "at_the_core": "none found", "binding_eV_with_the_Fermi_level_at_the_window's_ends": [0.29, 0.3]}}, "by_place": {"about": "r²SCAN's binding at each unlike place that it relaxed, with the charge 0 there and in the perfect crystal.", "columns": ["x from the core's middle (Å)", "y", "the clean site's volume (% over the crystal's)", "nearest atoms", "binding (eV)"], "rows": [[-2.3, -4.3, -5.6, "4 Al at 2.45–2.49 Å", 0.29], [1.4, -4.2, -5.0, "4 Al at 2.46–2.50 Å", 0.23], [1.4, -4.2, -4.4, "4 Al at 2.47–2.53 Å", 0.17], [-9.9, 10.2, 0.1, "4 Al at 2.52 Å", 0.0, "between the dislocations"], [-2.3, -4.3, -5.6, "4 Al at 2.44–2.49 Å", -0.1], [-3.0, -0.7, 7.9, "3 Al + 1 Sb at 2.49–2.76 Å", -0.23], [0.9, -0.7, 4.7, "3 Al + 1 Sb at 2.50–2.77 Å", -0.28]]}, "structures_in_r²SCAN": {"about": "Of the main states. Atoms are given in Å from the guest, with z along the line, and at the core y normal to {111}. The crystal's nearest neighbours are 2.68 Å apart. A Löwdin charge depends on its basis, and suits only a comparison of the two places.", "clean_core": {"period_ang": 8.74, "in_8.74_ang_of_line": {"rings_of_3_4_5_or_7_atoms": {"5": 4, "7": 8}, "atoms_without_their_four_usual_neighbours": {"Sb bonded to 3 Al and 1 Sb": 4}}, "shortest_and_longest_bonds_ang": {"Al–Sb": [2.61, 2.79], "Sb–Sb": [2.9, 2.9]}, "least_and_greatest_bond_angle_deg": [95, 133]}, "at_the_core": {"ang_from_the_core's_middle": 4.8, "side": "the extra half-plane's (compressed)", "clean_site's_Voronoi_volume_percent_over_the_crystal's": -5.6, "clean_site's_neighbours": {"Al": 4}, "electron's_potential_energy_at_the_clean_site_over_the_far_atoms'_eV": -0.1, "nearest_atoms": "4 Al at 2.45–2.49 Å", "ang_off_its_site": 0.03, "host_atoms_that_moved_over_0.3_bonds": 0, "Lowdin_charge_e": -0.29, "moment_added_to_the_cell_muB": 0.0, "atoms": ["As 0.00 0.00 0.00", "Al 2.28 0.87 0.22", "Al -1.08 0.88 2.04", "Al 0.00 -2.48 0.00", "Al -1.02 0.99 -2.05", "Sb 1.90 3.52 0.76", "Sb -0.75 3.53 1.92", "Sb 3.65 0.03 -1.93", "Sb -3.56 0.19 -2.17", "Sb -2.49 -3.40 -0.01", "Sb -3.61 0.13 2.16", "Sb 1.22 -3.40 2.18", "Sb 1.22 -3.43 -2.16", "Sb 0.09 0.16 -4.31", "Sb 3.67 0.04 2.31", "Sb 0.09 0.16 4.34", "Sb -0.74 3.69 -2.22"]}, "in_the_perfect_crystal": {"nearest_atoms": "4 Al at 2.52 Å", "ang_off_its_site": 0.0, "host_atoms_that_moved_over_0.3_bonds": 0, "Lowdin_charge_e": -0.29, "moment_added_to_the_cell_muB": 0.0, "relaxation_volume_from_the_cell's_pressure_ang3": -14.6, "atoms": ["As 0.00 0.00 0.00", "Al 0.00 -2.52 0.00", "Al 2.37 0.84 0.00", "Al -1.19 0.84 -2.06", "Al -1.19 0.84 2.06", "Sb -1.25 3.53 -2.16", "Sb -1.25 3.53 2.16", "Sb -3.74 0.00 2.16", "Sb -3.74 0.00 -2.16", "Sb 1.25 -3.53 2.16", "Sb 3.74 0.00 2.16", "Sb -2.49 -3.53 0.00", "Sb 2.50 3.53 0.00", "Sb 1.25 -3.53 -2.16", "Sb 3.74 0.00 -2.16", "Sb 0.00 0.00 -4.33", "Sb 0.00 0.00 4.33"]}}, "run_times": ["r²SCAN relaxation of the host alone in the dipole's cell, with a search for lower electronic states, in our DFT code (576 atoms): 659 s on 32 vCPUs (AMD EPYC).", "a search of a defect's sites and shapes, with the learned potential PET-MAD, 2 runs (576 atoms): 162 to 248 s each on 16 vCPUs (AMD EPYC, AMD EPYC 9755).", "r²SCAN relaxation of the defect in the dipole's cell, with a search for lower electronic states, in our DFT code, 44 runs (576 atoms): 39 to 135 s each on one H100.", "relaxations with a learned potential, and not DFT, 8 runs (576 atoms): 4 to 14 s each on one shared H100.", "r²SCAN relaxation of the host after the guest has left, in the dipole's cell, with a search for lower electronic states, in our DFT code, 6 runs (576 atoms): 44 to 110 s each on one H100.", "HSE06 single point of the defect in the dipole's cell, with a search for lower electronic states, in our DFT code, 3 runs (576 atoms): 75 to 83 s each on one H100.", "HSE06 single point of the host alone in the dipole's cell, with a search for lower electronic states, in our DFT code (576 atoms): 63 s on one H100.", "r²SCAN relaxation of carriers that the clean core traps, in the dipole's cell, with a search for lower electronic states, in our DFT code, 2 runs (576 atoms): 58 to 95 s each on one H100.", "HSE06 single point of carriers that the clean core traps, in the dipole's cell, with a search for lower electronic states, in our DFT code (576 atoms): 68 s on one H100.", "dielectric-dependent r²SCAN hybrid single point of the defect in the dipole's cell, with a search for lower electronic states, in our DFT code (576 atoms): 105 s on one H100.", "dielectric-dependent r²SCAN hybrid single point of the host alone in the dipole's cell, with a search for lower electronic states, in our DFT code (576 atoms): 90 s on one H100.", "r²SCAN relaxation of the host alone in the perfect supercell, with a search for lower electronic states, in our DFT code (576 atoms): 31 s on one H100.", "r²SCAN relaxation of the defect in the perfect supercell, with a search for lower electronic states, in our DFT code, 3 runs (576 atoms): 38 to 46 s each on one H100.", "HSE06 single point of the defect in the perfect supercell, with a search for lower electronic states, in our DFT code (576 atoms): 77 s on one H100.", "HSE06 single point of the host alone in the perfect supercell, with a search for lower electronic states, in our DFT code (576 atoms): 67 s on one H100.", "dielectric-dependent r²SCAN hybrid single point of the defect in the perfect supercell, with a search for lower electronic states, in our DFT code (576 atoms): 111 s on one H100.", "dielectric-dependent r²SCAN hybrid single point of the host alone in the perfect supercell, with a search for lower electronic states, in our DFT code (576 atoms): 93 s on one H100."]}